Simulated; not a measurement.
{"series": "on Si(100)-(2×1), with one H on each dimer atom: YL₃ binds at Si–H and loses L as HL", "what_changes": "the ligand L", "about": "These values are gathered from the members' own records, and the series may have further members that aren't given here. A pair of members is compared in the methods that have both. The methods disagree on it if two put it in opposite orders, each by more than any stated margin, and it's otherwise too close to tell if one is within that margin. Signs are counted likewise. A percentage is null where the mean size is within the margin. Agreement between methods doesn't show that they're right.", "quantities": [{"quantity": "the barrier from the lowest earlier minimum on the surface to the saddle, in eV", "methods_and_checks": [{"for": ["Cp"], "about": "Plane-wave PAW DFT on slabs in VASP 6.6.1, with no zero-point terms. A learned potential proposed the structures, r²SCAN+rVV10 converged them, and any other method is a single point on those. This sort of step hasn't been checked against measurements. Where 17 of our saddles' energies from the gas were set against experiments, mostly for small molecules on silicon and metals, r²SCAN+rVV10 was off by 0.38 eV on average (70% of their mean size), and too low in 16. On the same structures the error was 0.30 eV (55%) in rev-vdW-DF2, 0.28 eV (51%) in RPBE. These checks, and any counts of repeated searches, are from calculations in our DFT code, another code. On our DFT code's structures for 81 cases, VASP's barriers and energies differed from that code's by a mean 0.016 eV in r²SCAN+rVV10 (1.4% of their mean size), by 0.009 eV or less in HSE06-D3(BJ) and RPBE (under 1%), and by 0.031 eV in rev-vdW-DF2 (3%). In the 38 quickest of 64 cases that were repeated whole, r²SCAN+rVV10's values differed by a median 0.013 eV (1%). But three of those searches ended with another path or site, and had values up to fourfold, or 1.5 eV, apart. RPBE has no dispersion term, so can put a state that dispersion binds, as it does a large adsorbed molecule, far too high. The methods' agreement is therefore also counted without it. A value “on a cluster” is a hybrid's on the slab, corrected to the named method on a cluster that is cut from it, and so isn't independent of that hybrid's."}, {"for": ["MeCp"], "about": "Plane-wave PAW DFT on slabs in VASP 6.6.1, with no zero-point terms. A learned potential proposed the structures, r²SCAN+rVV10 converged them, and any other method is a single point on those. This sort of step hasn't been checked against measurements. Where 17 of our saddles' energies from the gas were set against experiments, mostly for small molecules on silicon and metals, r²SCAN+rVV10 was off by 0.38 eV on average (70% of their mean size), and too low in 16. On the same structures the error was 0.30 eV (55%) in rev-vdW-DF2, 0.28 eV (51%) in RPBE. These checks, and any counts of repeated searches, are from calculations in our DFT code, another code. On our DFT code's structures for 81 cases, VASP's barriers and energies differed from that code's by a mean 0.016 eV in r²SCAN+rVV10 (1.4% of their mean size), by 0.009 eV or less in HSE06-D3(BJ) and RPBE (under 1%), and by 0.031 eV in rev-vdW-DF2 (3%). In the 38 quickest of 64 cases that were repeated whole, r²SCAN+rVV10's values differed by a median 0.013 eV (1%). But three of those searches ended with another path or site, and had values up to fourfold, or 1.5 eV, apart. RPBE has no dispersion term, so can put a state that dispersion binds, as it does a large adsorbed molecule, far too high. The methods' agreement is therefore also counted without it."}], "members": [{"member": "Cp", "r²SCAN+rVV10": 1.14, "HSE06-D3(BJ)": 1.13, "rev-vdW-DF2": 1.04, "RPBE": 1.39, "ωB97M-V on a cluster": 1.52}, {"member": "MeCp", "r²SCAN+rVV10": 1.06, "HSE06-D3(BJ)": 1.04, "rev-vdW-DF2": 0.97, "RPBE": 1.38}], "agreement": {"margin": 0.03, "all methods but RPBE and ωB97M-V on a cluster": {"on_each_member's_sign": {"agree": 2, "disagree": 0}, "on_each_pair's_order": {"agree": 1, "disagree": 0}}, "all methods": {"on_each_member's_sign": {"agree": 2, "disagree": 0}, "on_each_pair's_order": {"agree": 0, "disagree": 0, "too_close_to_tell": 1}}, "HSE06-D3(BJ) against r²SCAN+rVV10": {"on_each_member's_sign": {"agree": 2, "disagree": 0}, "on_each_pair's_order": {"agree": 1, "disagree": 0}, "mean_difference": -0.015, "mean_absolute_difference_as_percent_of_the_mean_size": 1.4, "mean_absolute_difference_in_changes_between_members_as_percent_of_their_mean_size": 12.5}, "rev-vdW-DF2 against r²SCAN+rVV10": {"on_each_member's_sign": {"agree": 2, "disagree": 0}, "on_each_pair's_order": {"agree": 1, "disagree": 0}, "mean_difference": -0.095, "mean_absolute_difference_as_percent_of_the_mean_size": 8.6, "mean_absolute_difference_in_changes_between_members_as_percent_of_their_mean_size": 12.5}, "RPBE against r²SCAN+rVV10": {"on_each_member's_sign": {"agree": 2, "disagree": 0}, "on_each_pair's_order": {"agree": 0, "disagree": 0, "too_close_to_tell": 1}, "mean_difference": 0.285, "mean_absolute_difference_as_percent_of_the_mean_size": 25.9, "mean_absolute_difference_in_changes_between_members_as_percent_of_their_mean_size": 87.5}}}, {"quantity": "the largest rise on the whole way from the reactants to the products, any desorption included, in eV", "methods_and_checks": [{"for": ["Cp"], "about": "Plane-wave PAW DFT on slabs in VASP 6.6.1, with no zero-point terms. A learned potential proposed the structures, r²SCAN+rVV10 converged them, and any other method is a single point on those. This sort of step hasn't been checked against measurements. Where 17 of our saddles' energies from the gas were set against experiments, mostly for small molecules on silicon and metals, r²SCAN+rVV10 was off by 0.38 eV on average (70% of their mean size), and too low in 16. On the same structures the error was 0.30 eV (55%) in rev-vdW-DF2, 0.28 eV (51%) in RPBE. These checks, and any counts of repeated searches, are from calculations in our DFT code, another code. On our DFT code's structures for 81 cases, VASP's barriers and energies differed from that code's by a mean 0.016 eV in r²SCAN+rVV10 (1.4% of their mean size), by 0.009 eV or less in HSE06-D3(BJ) and RPBE (under 1%), and by 0.031 eV in rev-vdW-DF2 (3%). In the 38 quickest of 64 cases that were repeated whole, r²SCAN+rVV10's values differed by a median 0.013 eV (1%). But three of those searches ended with another path or site, and had values up to fourfold, or 1.5 eV, apart. RPBE has no dispersion term, so can put a state that dispersion binds, as it does a large adsorbed molecule, far too high. The methods' agreement is therefore also counted without it. A value “on a cluster” is a hybrid's on the slab, corrected to the named method on a cluster that is cut from it, and so isn't independent of that hybrid's."}, {"for": ["MeCp"], "about": "Plane-wave PAW DFT on slabs in VASP 6.6.1, with no zero-point terms. A learned potential proposed the structures, r²SCAN+rVV10 converged them, and any other method is a single point on those. This sort of step hasn't been checked against measurements. Where 17 of our saddles' energies from the gas were set against experiments, mostly for small molecules on silicon and metals, r²SCAN+rVV10 was off by 0.38 eV on average (70% of their mean size), and too low in 16. On the same structures the error was 0.30 eV (55%) in rev-vdW-DF2, 0.28 eV (51%) in RPBE. These checks, and any counts of repeated searches, are from calculations in our DFT code, another code. On our DFT code's structures for 81 cases, VASP's barriers and energies differed from that code's by a mean 0.016 eV in r²SCAN+rVV10 (1.4% of their mean size), by 0.009 eV or less in HSE06-D3(BJ) and RPBE (under 1%), and by 0.031 eV in rev-vdW-DF2 (3%). In the 38 quickest of 64 cases that were repeated whole, r²SCAN+rVV10's values differed by a median 0.013 eV (1%). But three of those searches ended with another path or site, and had values up to fourfold, or 1.5 eV, apart. RPBE has no dispersion term, so can put a state that dispersion binds, as it does a large adsorbed molecule, far too high. The methods' agreement is therefore also counted without it."}], "members": [{"member": "Cp", "r²SCAN+rVV10": 1.51, "HSE06-D3(BJ)": 1.31, "rev-vdW-DF2": 1.38, "RPBE": 1.94, "ωB97M-V on a cluster": 1.52}, {"member": "MeCp", "r²SCAN+rVV10": 1.49, "HSE06-D3(BJ)": 1.36, "rev-vdW-DF2": 1.37, "RPBE": 2.04}], "agreement": {"margin": 0.03, "all methods but RPBE and ωB97M-V on a cluster": {"on_each_member's_sign": {"agree": 2, "disagree": 0}, "on_each_pair's_order": {"agree": 0, "disagree": 0, "too_close_to_tell": 1}}, "all methods": {"on_each_member's_sign": {"agree": 2, "disagree": 0}, "on_each_pair's_order": {"agree": 0, "disagree": 0, "too_close_to_tell": 1}}, "HSE06-D3(BJ) against r²SCAN+rVV10": {"on_each_member's_sign": {"agree": 2, "disagree": 0}, "on_each_pair's_order": {"agree": 0, "disagree": 0, "too_close_to_tell": 1}, "mean_difference": -0.165, "mean_absolute_difference_as_percent_of_the_mean_size": 11.0, "mean_absolute_difference_in_changes_between_members_as_percent_of_their_mean_size": null}, "rev-vdW-DF2 against r²SCAN+rVV10": {"on_each_member's_sign": {"agree": 2, "disagree": 0}, "on_each_pair's_order": {"agree": 0, "disagree": 0, "too_close_to_tell": 1}, "mean_difference": -0.125, "mean_absolute_difference_as_percent_of_the_mean_size": 8.3, "mean_absolute_difference_in_changes_between_members_as_percent_of_their_mean_size": null}, "RPBE against r²SCAN+rVV10": {"on_each_member's_sign": {"agree": 2, "disagree": 0}, "on_each_pair's_order": {"agree": 0, "disagree": 0, "too_close_to_tell": 1}, "mean_difference": 0.49, "mean_absolute_difference_as_percent_of_the_mean_size": 32.7, "mean_absolute_difference_in_changes_between_members_as_percent_of_their_mean_size": null}}}, {"quantity": "the saddle's energy from the gas, in eV", "methods_and_checks": [{"for": ["Cp"], "about": "Plane-wave PAW DFT on slabs in VASP 6.6.1, with no zero-point terms. A learned potential proposed the structures, r²SCAN+rVV10 converged them, and any other method is a single point on those. This sort of step hasn't been checked against measurements. Where 17 of our saddles' energies from the gas were set against experiments, mostly for small molecules on silicon and metals, r²SCAN+rVV10 was off by 0.38 eV on average (70% of their mean size), and too low in 16. On the same structures the error was 0.30 eV (55%) in rev-vdW-DF2, 0.28 eV (51%) in RPBE. These checks, and any counts of repeated searches, are from calculations in our DFT code, another code. On our DFT code's structures for 81 cases, VASP's barriers and energies differed from that code's by a mean 0.016 eV in r²SCAN+rVV10 (1.4% of their mean size), by 0.009 eV or less in HSE06-D3(BJ) and RPBE (under 1%), and by 0.031 eV in rev-vdW-DF2 (3%). In the 38 quickest of 64 cases that were repeated whole, r²SCAN+rVV10's values differed by a median 0.013 eV (1%). But three of those searches ended with another path or site, and had values up to fourfold, or 1.5 eV, apart. RPBE has no dispersion term, so can put a state that dispersion binds, as it does a large adsorbed molecule, far too high. The methods' agreement is therefore also counted without it. A value “on a cluster” is a hybrid's on the slab, corrected to the named method on a cluster that is cut from it, and so isn't independent of that hybrid's."}, {"for": ["MeCp"], "about": "Plane-wave PAW DFT on slabs in VASP 6.6.1, with no zero-point terms. A learned potential proposed the structures, r²SCAN+rVV10 converged them, and any other method is a single point on those. This sort of step hasn't been checked against measurements. Where 17 of our saddles' energies from the gas were set against experiments, mostly for small molecules on silicon and metals, r²SCAN+rVV10 was off by 0.38 eV on average (70% of their mean size), and too low in 16. On the same structures the error was 0.30 eV (55%) in rev-vdW-DF2, 0.28 eV (51%) in RPBE. These checks, and any counts of repeated searches, are from calculations in our DFT code, another code. On our DFT code's structures for 81 cases, VASP's barriers and energies differed from that code's by a mean 0.016 eV in r²SCAN+rVV10 (1.4% of their mean size), by 0.009 eV or less in HSE06-D3(BJ) and RPBE (under 1%), and by 0.031 eV in rev-vdW-DF2 (3%). In the 38 quickest of 64 cases that were repeated whole, r²SCAN+rVV10's values differed by a median 0.013 eV (1%). But three of those searches ended with another path or site, and had values up to fourfold, or 1.5 eV, apart. RPBE has no dispersion term, so can put a state that dispersion binds, as it does a large adsorbed molecule, far too high. The methods' agreement is therefore also counted without it."}], "members": [{"member": "Cp", "r²SCAN+rVV10": 0.49, "HSE06-D3(BJ)": 0.34, "rev-vdW-DF2": 0.38, "RPBE": 1.94, "ωB97M-V on a cluster": 0.75}, {"member": "MeCp", "r²SCAN+rVV10": 0.41, "HSE06-D3(BJ)": 0.26, "rev-vdW-DF2": 0.33, "RPBE": 2.04}], "agreement": {"margin": 0.03, "all methods but RPBE and ωB97M-V on a cluster": {"on_each_member's_sign": {"agree": 2, "disagree": 0}, "on_each_pair's_order": {"agree": 1, "disagree": 0}}, "all methods": {"on_each_member's_sign": {"agree": 2, "disagree": 0}, "on_each_pair's_order": {"agree": 0, "disagree": 1}}, "HSE06-D3(BJ) against r²SCAN+rVV10": {"on_each_member's_sign": {"agree": 2, "disagree": 0}, "on_each_pair's_order": {"agree": 1, "disagree": 0}, "mean_difference": -0.15, "mean_absolute_difference_as_percent_of_the_mean_size": 33.3, "mean_absolute_difference_in_changes_between_members_as_percent_of_their_mean_size": 0.0}, "rev-vdW-DF2 against r²SCAN+rVV10": {"on_each_member's_sign": {"agree": 2, "disagree": 0}, "on_each_pair's_order": {"agree": 1, "disagree": 0}, "mean_difference": -0.095, "mean_absolute_difference_as_percent_of_the_mean_size": 21.1, "mean_absolute_difference_in_changes_between_members_as_percent_of_their_mean_size": 37.5}, "RPBE against r²SCAN+rVV10": {"on_each_member's_sign": {"agree": 2, "disagree": 0}, "on_each_pair's_order": {"agree": 0, "disagree": 1}, "mean_difference": 1.54, "mean_absolute_difference_as_percent_of_the_mean_size": 342.2, "mean_absolute_difference_in_changes_between_members_as_percent_of_their_mean_size": 225.0}}}, {"quantity": "the adsorption energy, in eV", "methods_and_checks": [{"for": ["Cp"], "about": "Plane-wave PAW DFT on slabs in VASP 6.6.1, with no zero-point terms. A learned potential proposed the structures, r²SCAN+rVV10 converged them, and any other method is a single point on those. This sort of step hasn't been checked against measurements. Where 17 of our saddles' energies from the gas were set against experiments, mostly for small molecules on silicon and metals, r²SCAN+rVV10 was off by 0.38 eV on average (70% of their mean size), and too low in 16. On the same structures the error was 0.30 eV (55%) in rev-vdW-DF2, 0.28 eV (51%) in RPBE. These checks, and any counts of repeated searches, are from calculations in our DFT code, another code. On our DFT code's structures for 81 cases, VASP's barriers and energies differed from that code's by a mean 0.016 eV in r²SCAN+rVV10 (1.4% of their mean size), by 0.009 eV or less in HSE06-D3(BJ) and RPBE (under 1%), and by 0.031 eV in rev-vdW-DF2 (3%). In the 38 quickest of 64 cases that were repeated whole, r²SCAN+rVV10's values differed by a median 0.013 eV (1%). But three of those searches ended with another path or site, and had values up to fourfold, or 1.5 eV, apart. RPBE has no dispersion term, so can put a state that dispersion binds, as it does a large adsorbed molecule, far too high. The methods' agreement is therefore also counted without it. A value “on a cluster” is a hybrid's on the slab, corrected to the named method on a cluster that is cut from it, and so isn't independent of that hybrid's."}, {"for": ["MeCp"], "about": "Plane-wave PAW DFT on slabs in VASP 6.6.1, with no zero-point terms. A learned potential proposed the structures, r²SCAN+rVV10 converged them, and any other method is a single point on those. This sort of step hasn't been checked against measurements. Where 17 of our saddles' energies from the gas were set against experiments, mostly for small molecules on silicon and metals, r²SCAN+rVV10 was off by 0.38 eV on average (70% of their mean size), and too low in 16. On the same structures the error was 0.30 eV (55%) in rev-vdW-DF2, 0.28 eV (51%) in RPBE. These checks, and any counts of repeated searches, are from calculations in our DFT code, another code. On our DFT code's structures for 81 cases, VASP's barriers and energies differed from that code's by a mean 0.016 eV in r²SCAN+rVV10 (1.4% of their mean size), by 0.009 eV or less in HSE06-D3(BJ) and RPBE (under 1%), and by 0.031 eV in rev-vdW-DF2 (3%). In the 38 quickest of 64 cases that were repeated whole, r²SCAN+rVV10's values differed by a median 0.013 eV (1%). But three of those searches ended with another path or site, and had values up to fourfold, or 1.5 eV, apart. RPBE has no dispersion term, so can put a state that dispersion binds, as it does a large adsorbed molecule, far too high. The methods' agreement is therefore also counted without it."}], "members": [{"member": "Cp", "r²SCAN+rVV10": -0.65, "HSE06-D3(BJ)": -0.8, "rev-vdW-DF2": -0.66, "RPBE": 0.55, "ωB97M-V on a cluster": -0.77}, {"member": "MeCp", "r²SCAN+rVV10": -0.65, "HSE06-D3(BJ)": -0.79, "rev-vdW-DF2": -0.64, "RPBE": 0.66}], "agreement": {"margin": 0.03, "all methods but RPBE and ωB97M-V on a cluster": {"on_each_member's_sign": {"agree": 2, "disagree": 0}, "on_each_pair's_order": {"agree": 0, "disagree": 0, "too_close_to_tell": 1}}, "all methods": {"on_each_member's_sign": {"agree": 0, "disagree": 2}, "on_each_pair's_order": {"agree": 0, "disagree": 0, "too_close_to_tell": 1}}, "HSE06-D3(BJ) against r²SCAN+rVV10": {"on_each_member's_sign": {"agree": 2, "disagree": 0}, "on_each_pair's_order": {"agree": 0, "disagree": 0, "too_close_to_tell": 1}, "mean_difference": -0.145, "mean_absolute_difference_as_percent_of_the_mean_size": 22.3, "mean_absolute_difference_in_changes_between_members_as_percent_of_their_mean_size": null}, "rev-vdW-DF2 against r²SCAN+rVV10": {"on_each_member's_sign": {"agree": 2, "disagree": 0}, "on_each_pair's_order": {"agree": 0, "disagree": 0, "too_close_to_tell": 1}, "mean_difference": 0.0, "mean_absolute_difference_as_percent_of_the_mean_size": 1.5, "mean_absolute_difference_in_changes_between_members_as_percent_of_their_mean_size": null}, "RPBE against r²SCAN+rVV10": {"on_each_member's_sign": {"agree": 0, "disagree": 2}, "on_each_pair's_order": {"agree": 0, "disagree": 0, "too_close_to_tell": 1}, "mean_difference": 1.26, "mean_absolute_difference_as_percent_of_the_mean_size": 193.1, "mean_absolute_difference_in_changes_between_members_as_percent_of_their_mean_size": null}}}, {"quantity": "the reaction energy, in eV", "methods_and_checks": [{"for": ["Cp"], "about": "Plane-wave PAW DFT on slabs in VASP 6.6.1, with no zero-point terms. A learned potential proposed the structures, r²SCAN+rVV10 converged them, and any other method is a single point on those. This sort of step hasn't been checked against measurements. Where 17 of our saddles' energies from the gas were set against experiments, mostly for small molecules on silicon and metals, r²SCAN+rVV10 was off by 0.38 eV on average (70% of their mean size), and too low in 16. On the same structures the error was 0.30 eV (55%) in rev-vdW-DF2, 0.28 eV (51%) in RPBE. These checks, and any counts of repeated searches, are from calculations in our DFT code, another code. On our DFT code's structures for 81 cases, VASP's barriers and energies differed from that code's by a mean 0.016 eV in r²SCAN+rVV10 (1.4% of their mean size), by 0.009 eV or less in HSE06-D3(BJ) and RPBE (under 1%), and by 0.031 eV in rev-vdW-DF2 (3%). In the 38 quickest of 64 cases that were repeated whole, r²SCAN+rVV10's values differed by a median 0.013 eV (1%). But three of those searches ended with another path or site, and had values up to fourfold, or 1.5 eV, apart. RPBE has no dispersion term, so can put a state that dispersion binds, as it does a large adsorbed molecule, far too high. The methods' agreement is therefore also counted without it. A value “on a cluster” is a hybrid's on the slab, corrected to the named method on a cluster that is cut from it, and so isn't independent of that hybrid's."}, {"for": ["MeCp"], "about": "Plane-wave PAW DFT on slabs in VASP 6.6.1, with no zero-point terms. A learned potential proposed the structures, r²SCAN+rVV10 converged them, and any other method is a single point on those. This sort of step hasn't been checked against measurements. Where 17 of our saddles' energies from the gas were set against experiments, mostly for small molecules on silicon and metals, r²SCAN+rVV10 was off by 0.38 eV on average (70% of their mean size), and too low in 16. On the same structures the error was 0.30 eV (55%) in rev-vdW-DF2, 0.28 eV (51%) in RPBE. These checks, and any counts of repeated searches, are from calculations in our DFT code, another code. On our DFT code's structures for 81 cases, VASP's barriers and energies differed from that code's by a mean 0.016 eV in r²SCAN+rVV10 (1.4% of their mean size), by 0.009 eV or less in HSE06-D3(BJ) and RPBE (under 1%), and by 0.031 eV in rev-vdW-DF2 (3%). In the 38 quickest of 64 cases that were repeated whole, r²SCAN+rVV10's values differed by a median 0.013 eV (1%). But three of those searches ended with another path or site, and had values up to fourfold, or 1.5 eV, apart. RPBE has no dispersion term, so can put a state that dispersion binds, as it does a large adsorbed molecule, far too high. The methods' agreement is therefore also counted without it."}], "members": [{"member": "Cp", "note": "In RPBE another of its products lies lower.", "r²SCAN+rVV10": 0.61, "HSE06-D3(BJ)": 0.29, "rev-vdW-DF2": 0.46, "RPBE": 1.13}, {"member": "MeCp", "note": "In RPBE another of its products lies lower.", "r²SCAN+rVV10": 0.47, "HSE06-D3(BJ)": 0.16, "rev-vdW-DF2": 0.34, "RPBE": 1.13}], "agreement": {"margin": 0.03, "all methods but RPBE": {"on_each_member's_sign": {"agree": 2, "disagree": 0}, "on_each_pair's_order": {"agree": 1, "disagree": 0}}, "all methods": {"on_each_member's_sign": {"agree": 2, "disagree": 0}, "on_each_pair's_order": {"agree": 0, "disagree": 0, "too_close_to_tell": 1}}, "HSE06-D3(BJ) against r²SCAN+rVV10": {"on_each_member's_sign": {"agree": 2, "disagree": 0}, "on_each_pair's_order": {"agree": 1, "disagree": 0}, "mean_difference": -0.315, "mean_absolute_difference_as_percent_of_the_mean_size": 58.3, "mean_absolute_difference_in_changes_between_members_as_percent_of_their_mean_size": 7.1}, "rev-vdW-DF2 against r²SCAN+rVV10": {"on_each_member's_sign": {"agree": 2, "disagree": 0}, "on_each_pair's_order": {"agree": 1, "disagree": 0}, "mean_difference": -0.14, "mean_absolute_difference_as_percent_of_the_mean_size": 25.9, "mean_absolute_difference_in_changes_between_members_as_percent_of_their_mean_size": 14.3}, "RPBE against r²SCAN+rVV10": {"on_each_member's_sign": {"agree": 2, "disagree": 0}, "on_each_pair's_order": {"agree": 0, "disagree": 0, "too_close_to_tell": 1}, "mean_difference": 0.59, "mean_absolute_difference_as_percent_of_the_mean_size": 109.3, "mean_absolute_difference_in_changes_between_members_as_percent_of_their_mean_size": 100.0}}}]}